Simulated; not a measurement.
{"formula": "PdZn2In", "space_group": "Cmcm", "property": "orbital make-up of the electronic states", "method": {"name": "r²SCAN, with Löwdin's projections of the states", "program": "our DFT code", "known_error": "In our tests on 61 crystals, our DFT code and VASP agreed within 0.05 eV on a centre and 1 point on a share nine times in ten, but another choice of orbitals often changes a share by 10 to 60% of itself, and typically moves a centre by 0.1 eV, or by 0.3 for an early metal's d and 0.7 for a metal's p."}, "notes": ["Our DFT code projects the states on free atoms' orbitals, made orthogonal by Löwdin's method, and our own script averages over energy, so counts and shares are approximate.", "A shell's centre is the mean energy of the middle 80% of its filled states, over all its element's atoms, and its marks are the means around their 10% and 90% points. Its count includes its share of the bonds, so a formally empty shell has one too.", "In our tests against measurement (in arXiv:1505.05245 and arXiv:2007.11150), r²SCAN put the d states of Zn and Cd 1.6 to 3.2 eV too high.", "Energies are from the Fermi level, and states are counted down to −12 eV, or −17 for Zn 3d, In 5s and In 5p. A shell may have gaps between its marks, so its centre is a mean and needn't be a level. Weight in a distant band can pull a mark far out, and the centre too.", "Densities of states are of both spins, and are converged to about 5%, except beside narrow peaks and in dips. Those at the Fermi level are averaged over about 0.1 eV, so beside a steep edge they take in its tail.", "These states are calculated without spin–orbit coupling, which would split In 5p."], "caution": "Some of these results are doubtful; see the notes after them.", "structure": {"cell": {"a": 3.371, "b": 9.67, "c": 8.35}, "sites": [["Pd", "4c", 0, 0.2399, 0.25], ["Zn", "8f", 0, 0.3598, 0.5356], ["In", "4c", 0, 0.9612, 0.25]], "relaxed_in": "r²SCAN", "starting_structure": "a calculated one from the Alexandria database"}, "values": {"filled_shells": {"Pd 4d": {"electrons_per_atom": 9.5, "centre_eV": -3.52, "lower_mark_eV": -5.2, "upper_mark_eV": -2.2}, "Zn 3d": {"electrons_per_atom": 10.0, "centre_eV": -7.45, "lower_mark_eV": -7.8, "upper_mark_eV": -7.0}, "In 5s": {"electrons_per_atom": 1.4, "centre_eV": -5.67, "lower_mark_eV": -8.8, "upper_mark_eV": -1.2}, "In 5p": {"electrons_per_atom": 2.6, "centre_eV": -3.55, "lower_mark_eV": -7.6, "upper_mark_eV": -0.6}}, "states_at_the_fermi_level_per_eV_per_atom": 0.31, "mean_states_per_eV_per_atom_in_ranges_from_the_fermi_level": {"−1.5 to 0 eV": 0.36, "−0.3 to 0 eV": 0.33, "0 to 0.3 eV": 0.3, "0 to 1.5 eV": 0.26}, "shares_at_the_fermi_level_percent": {"In 5p": 28, "Pd 4d": 12, "In 5s": 11, "Zn 3d": 1, "the rest": 47}, "states_at_the_fermi_level_per_eV_per_atom_of_its_element": {"Pd 4d": 0.15, "Zn 3d": 0.006, "In 5s": 0.13, "In 5p": 0.35}}, "ground_state": {"method": "r²SCAN", "program": "our DFT code", "energy_above_hull_meV_per_atom": 105, "magnetic_order": "none"}, "notes_on_the_results": {"notes": ["Within 1.5 eV of the Fermi level the density of states, per eV and atom and averaged over about 0.1 eV, is highest (0.51) at the lower end of that range. Within 1.5 eV of the Fermi level it is lowest (0.21) at +1.20 eV.", "The rest of the states lies in shells that aren't named, such as most elements' outer s, or in no orbital, as between the atoms. At the Fermi level it is so large that the named shells are a poor description. Most metals' empty p shells aren't projected on, so their neighbours' counts and shares take in part of that weight."]}, "run_times": {"this_property": ["Our DFT code, r²SCAN single point with density of states (8 atoms, 605 k-points, 3,528-point k-mesh for the density of states): 32 s on 16 vCPUs (Intel Xeon)."]}}